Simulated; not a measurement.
{"material": "amorphous C₆₅Si₃₅ at 2.079 g/cm³", "family": "covalent amorphous films", "design": {"base": "C", "second": "Si", "second_percent": 35, "third": null, "third_percent": 0, "fourth": null, "fourth_percent": 0, "packing": 76}, "nominal_atomic_percent": {"C": 65.0, "Si": 35.0}, "method": "One cell of this glass, which learned potentials quenched from the melt and DFT then relaxed. One cell's values scatter about the glass's. Springs hindered gas molecules from forming while it was hot, and where there is Si they also hinder any O from bonding to C or H. The density is an input. So fast a quench leaves far more dangling bonds than a real film has, and the composition may really crystallise or unmix. VASP then calculated the cells in r²SCAN+rVV10 at one k-point, without spin. A cell counts as relaxed if no force is over 0.15 eV/Å. A learned potential proposes how the ions follow a strain or a field, and directions in which it slides are pinned. That can leave one cell's modulus a fifth too high. The moduli are Voigt's averages, an upper bound. Neighbours are counted within 0.4 Å of the sum of their covalent radii but not across four-membered rings, and their means are over the atoms other than hydrogen. The mean bond length averages each kind of bond's median, and leaves out bonds to hydrogen. The formation energy is from the elements' crystals and molecules, whose runs had their own cutoff and k-meshes, with no correction. The electrons' responses are plain r²SCAN's. The spectrum is of independent electrons on a finer mesh, with the empty bands raised by HSE06's shift. The index is at 633 nm, from ε∞ in a finite field, with that spectrum's dispersion. A defect's absorption can pull a cell's index below √ε∞.", "check_against_measurements": {"summary": "Against measurements on deposited films, at their measured densities, this method's mean error, and its root-mean-square error in a change, were: Young's modulus 15% high and 31% (9 cases, and 4 with no value); index 31% high and 76% (10 cases, and 7 with no value); dielectric constant κ 4% low and 23% (13 cases, and 1 with no value). Over amorphous materials of all sorts, they were 1% high and 2% for 50 bond lengths, and 1% high and 13% for 53 coordination numbers. The index did no better than predicting no change. No formation energy or thermal conductivity was compared.", "properties": {"Young's modulus": {"bar": "missed, with an error in a change of 31%, against a bar of 22% and 143% for predicting no change", "least_change_taken_as_resolved": "37%"}, "dielectric constant κ": {"bar": "missed, with an error in a change of 23%, against a bar of 15% and 40% for predicting no change", "least_change_taken_as_resolved": "27%"}, "mean bond length": {"bar": "missed, with an error in a change of 2.7% among films, against a bar of 2% and 22% for predicting no change", "least_change_taken_as_resolved": "4%"}, "mean coordination number": {"bar": "missed, with an error in a change of 13% (15% among films), against a bar of 10% and 69% for predicting no change", "least_change_taken_as_resolved": "17%"}}, "failed": {"refractive index": "an error in a change of 76%, against a bar of 3.5% and 18% for predicting no change"}}, "atoms_in_the_cell": {"C": 65, "Si": 35}, "density_g_per_cm3": 2.079, "youngs_modulus_gpa": 143.799, "mean_coordination": 3.38, "mean_bond_length_angstrom": 1.823, "formation_energy_ev_per_atom": 0.477, "pressure_gpa": -2.702, "bulk_modulus_gpa": 86.976, "shear_modulus_gpa": 58.72, "hse06_gap_between_levels_at_gamma_ev": 0.675, "failures": ["It gave no response to a field. Its gap in r²SCAN is under 0.25 eV, which is too narrow for a finite field."], "structure_from_the_learned_potential": {"cubic_cell_side_angstrom": 11.21, "positions_angstrom": {"C": [[0.595, 10.962, 10.559], [7.49, 7.083, 0.342], [5.094, 9.79, 1.559], [4.469, 7.971, 5.481], [3.499, 5.862, 3.544], [3.282, 1.69, 4.265], [6.067, 10.02, 9.172], [8.708, 4.726, 3.79], [10.847, 3.586, 8.403], [7.374, 10.358, 2.438], [5.994, 7.575, 5.561], [7.636, 10.929, 1.169], [6.816, 10.634, 0.062], [7.894, 7.577, 8.312], [8.492, 10.339, 3.487], [1.539, 7.883, 4.451], [0.659, 0.832, 5.81], [1.911, 8.908, 3.462], [4.723, 3.008, 8.212], [10.986, 0.215, 8.325], [9.638, 7.557, 4.596], [5.524, 5.676, 8.992], [9.986, 10.935, 7.478], [9.468, 8.313, 1.54], [2.475, 4.296, 9.78], [8.394, 10.996, 9.312], [3.624, 2.344, 7.98], [5.534, 10.065, 0.246], [2.685, 9.814, 0.928], [3.724, 9.521, 1.887], [8.62, 5.549, 2.695], [2.377, 5.607, 2.767], [4.385, 2.221, 4.333], [5.71, 9.052, 3.775], [0.26, 5.288, 5.021], [6.625, 8.37, 4.628], [5.821, 5.51, 7.667], [7.136, 10.649, 9.876], [1.778, 4.49, 10.955], [3.399, 8.898, 8.501], [9.406, 0.321, 10.136], [10.732, 0.224, 9.701], [2.362, 2.021, 7.881], [11.208, 3.915, 1.249], [6.086, 9.766, 2.602], [0.506, 10.941, 0.725], [0.311, 4.413, 0.035], [1.59, 10.165, 9.984], [8.66, 5.553, 6.742], [8.753, 10.586, 8.008], [2.699, 9.744, 10.718], [4.393, 8.779, 4.14], [11.094, 3.304, 2.395], [9.979, 3.081, 7.471], [1.419, 10.171, 1.481], [6.798, 4.029, 0.282], [5.049, 9.715, 10.162], [6.049, 9.614, 7.805], [10.573, 0.236, 1.493], [4.496, 4.331, 1.266], [8.456, 7.841, 0.837], [3.335, 9.104, 3.2], [0.948, 9.595, 2.699], [3.772, 9.316, 9.797], [5.282, 4.03, 0.171]], "Si": [[0.292, 3.602, 4.288], [7.779, 9.24, 7.285], [9.594, 5.693, 5.176], [1.524, 3.704, 8.219], [4.579, 8.85, 7.189], [5.148, 5.081, 2.873], [9.852, 6.986, 2.787], [2.746, 4.663, 1.279], [0.352, 7.556, 7.526], [10.153, 9.847, 2.438], [5.724, 3.436, 4.559], [1.378, 0.512, 7.45], [7.935, 4.468, 9.944], [1.491, 1.585, 4.365], [1.458, 5.597, 6.551], [5.889, 3.773, 6.965], [9.515, 6.554, 8.193], [8.351, 8.925, 4.862], [11.164, 8.368, 5.41], [1.677, 9.461, 8.26], [7.06, 6.686, 9.744], [0.812, 6.362, 3.511], [10.978, 1.452, 2.803], [7.04, 6.613, 6.884], [8.229, 3.868, 7.582], [10.445, 2.15, 5.88], [4.435, 4.226, 9.672], [7.839, 2.794, 1.291], [10.223, 4.658, 9.84], [9.122, 0.907, 4.213], [3.016, 6.798, 5.143], [7.18, 5.588, 1.504], [7.854, 2.981, 3.65], [10.578, 10.709, 5.706], [9.028, 0.763, 0.64]]}}, "structure_relaxed_by_dft": {"cubic_cell_side_angstrom": 11.21, "positions_angstrom": {"C": [[0.585, 10.953, 10.558], [7.416, 7.168, 0.385], [5.09, 9.75, 1.543], [4.457, 7.964, 5.476], [3.508, 5.851, 3.568], [3.276, 1.762, 4.224], [6.062, 10.027, 9.159], [8.741, 4.708, 3.803], [10.859, 3.593, 8.397], [7.371, 10.33, 2.428], [5.981, 7.564, 5.567], [7.633, 10.916, 1.171], [6.81, 10.625, 0.058], [7.917, 7.608, 8.316], [8.483, 10.322, 3.49], [1.535, 7.855, 4.455], [0.686, 0.851, 5.831], [1.9, 8.88, 3.46], [4.743, 3.005, 8.241], [10.982, 0.242, 8.326], [9.628, 7.547, 4.556], [5.508, 5.691, 9.011], [9.978, 10.988, 7.464], [9.492, 8.303, 1.538], [2.482, 4.297, 9.766], [8.384, 11.044, 9.298], [3.638, 2.34, 8.003], [5.533, 10.044, 0.234], [2.67, 9.772, 0.92], [3.714, 9.48, 1.879], [8.629, 5.514, 2.663], [2.381, 5.584, 2.774], [4.401, 2.257, 4.303], [5.702, 9.025, 3.767], [0.25, 5.289, 5.047], [6.618, 8.362, 4.637], [5.812, 5.511, 7.685], [7.127, 10.673, 9.866], [1.782, 4.435, 10.952], [3.384, 8.865, 8.486], [9.399, 0.355, 10.134], [10.728, 0.243, 9.702], [2.379, 2.015, 7.891], [11.174, 3.891, 1.224], [6.08, 9.73, 2.59], [0.497, 10.909, 0.721], [0.303, 4.38, 0.011], [1.581, 10.152, 9.971], [8.66, 5.545, 6.761], [8.747, 10.62, 7.994], [2.689, 9.721, 10.703], [4.382, 8.757, 4.142], [11.087, 3.295, 2.39], [9.972, 3.068, 7.48], [1.403, 10.119, 1.471], [6.812, 4.119, 0.303], [5.05, 9.706, 10.136], [6.054, 9.608, 7.782], [10.568, 0.203, 1.506], [4.519, 4.303, 1.306], [8.423, 7.871, 0.886], [3.322, 9.078, 3.199], [0.933, 9.566, 2.705], [3.768, 9.298, 9.784], [5.305, 4.02, 0.2]], "Si": [[0.222, 3.615, 4.27], [7.786, 9.262, 7.296], [9.591, 5.704, 5.184], [1.544, 3.735, 8.169], [4.577, 8.871, 7.177], [5.142, 5.093, 2.919], [9.877, 6.938, 2.751], [2.754, 4.637, 1.284], [0.337, 7.568, 7.526], [10.124, 9.838, 2.462], [5.757, 3.445, 4.556], [1.409, 0.477, 7.469], [7.938, 4.546, 9.971], [1.487, 1.625, 4.364], [1.459, 5.61, 6.549], [5.882, 3.77, 6.973], [9.524, 6.567, 8.19], [8.35, 8.914, 4.852], [11.159, 8.348, 5.391], [1.693, 9.467, 8.24], [7.064, 6.72, 9.765], [0.826, 6.335, 3.524], [10.978, 1.428, 2.808], [7.04, 6.63, 6.904], [8.228, 3.867, 7.621], [10.429, 2.127, 5.891], [4.447, 4.216, 9.695], [8.043, 2.963, 1.258], [10.23, 4.692, 9.825], [9.131, 0.867, 4.221], [3.016, 6.795, 5.156], [7.127, 5.667, 1.545], [7.888, 2.98, 3.644], [10.595, 10.712, 5.693], [9.017, 0.773, 0.653]]}}, "run_times": ["melt and quenches on learned NEPs in LAMMPS, and an anneal on PET-MAD-S 1.6, 6 runs (100 atoms): 4,876 to 5,081 s each on 4 vCPUs (AMD EPYC).", "r²SCAN+rVV10 relaxation in VASP, 4 runs (100 atoms): 535 to 723 s each on 16 vCPUs (AMD EPYC, Intel Xeon).", "r²SCAN response to a field in VASP (100 atoms): 1,869 s on 16 vCPUs (AMD EPYC).", "a step, with no result: 6,969 s on 16 vCPUs (AMD EPYC).", "r²SCAN+rVV10 force constants in VASP (100 atoms): 414 s on 16 vCPUs (Intel Xeon).", "r²SCAN+rVV10 elastic constants in VASP, 4 runs (100 atoms): 551 to 1,335 s each on 16 vCPUs (AMD EPYC, Intel Xeon).", "HSE06 levels in VASP, 2 runs (100 atoms): 83 to 173 s each on 16 vCPUs (AMD EPYC, Intel Xeon).", "r²SCAN optical spectrum in VASP, 2 runs (100 atoms): 510 to 551 s each on 16 vCPUs (AMD EPYC).", "r²SCAN response to a field in VASP, with no result: 69 s on 16 vCPUs (AMD EPYC)."]}